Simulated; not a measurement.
{"material": "Nb(110) on Ta-ended Ta₂N(0001) (ε-Fe₂N structure)", "family": "metal films on conducting carbides and nitrides", "design": {"metal": "Nb(110)", "substrate": "Ta2N(0001):Ta"}, "interface": "Nb(110) on Ta-ended Ta₂N(0001) (ε-Fe₂N structure)", "metal_structure": "bcc", "model": "A clean film on a clean face, at 0 K. It is strained to a common cell with at least six of its atoms to a layer, and never to a smaller one or a multiple of that, even where the two lattices match, so it usually meets the face at many different sites. The work of adhesion is the work to part them, or twice the metal's surface energy if that is less. The contact angle follows from it by the Young–Dupré equation.", "method": "r²SCAN+rVV10 with PAW at 450 eV, in the DFT code. The learned potential PET-MAD searched for the face's reconstruction and the film's placing, and DFT relaxed the lowest that it found, with the ceramic's lower half held and the film's outer layers rigid. There is no dipole correction. Each material's crystal and surface energy, and an insulator's band edges, were calculated once beforehand, and aren't among this design's timed runs.", "check_against_measurements": {"summary": "The work of adhesion was compared with published wetting, mostly read at second hand (Samsonov 1980, Xiao 1996, Nicholas 1998, Frage 2002, and others). Nearly all is of liquid drops, whose works were divided by 0.78, the median ratio of the liquids' measured tensions to the calculated surface energies. Only six pairs on these crystals were scored, too few for a verdict. Changes between Ag, Cu, Co and Ni on TiN were 0.89 J/m² off, against 1.68 for predicting none. The one change of substrate was 2.7 J/m² off, against a single doubtful angle for Co on ZrN, so the least change is supported only for a change of metal. On TiN and TiC, Ag, Cu, Co and Sn came out 0.5 to 1.2 J/m² too high. Pairs that reacted in the laboratory or were disputed were left out, though some are allowed here, such as Co on TiC. The angle was not scored, and the height is unchecked. Those six are all on the rock salt structure. Two that were found later, Cu on Mo₂C and Ag on Ti₂SnC, were missed by 0.1 and 0.2 J/m². The second was calculated to wet fully, so its value is just twice silver's surface energy. The other structures are unchecked, as are films of Sb, Bi and compounds.", "properties": {"work of adhesion": {"bar": "missed, with an error in a change of 1.30 J/m² where at most 0.45 was allowed, on 4 independent changes where 8 were needed", "least_change_taken_as_resolved": "1.5 J/m²"}}}, "warnings": ["This face's ending names its highest atoms, or an ionic crystal's highest cation, which needn't make up its whole outer plane."], "work_of_adhesion_J_per_m2": 4.96, "work_to_part_J_per_m2": 5.52, "work_to_part_before_sides_relax_J_per_m2": 5.69, "work_to_part_by_PET_MAD_J_per_m2": 5.04, "given_back_as_sides_relax_J_per_m2": {"film": 0.06, "ceramic": 0.1}, "contact_angle_degrees": 0, "metal_surface_energy_J_per_m2": 2.48, "ceramic_surface_energy_mean_of_both_faces_J_per_m2": 3.24, "first_layer_above_highest_ceramic_atom_angstrom": 2.35, "first_layer_to_nearest_ceramic_atom": {"Nb–Ta": {"least_angstrom": 2.79, "mean_angstrom": 2.82, "film_atoms": 13, "film_atoms_near_the_least": 13, "near_means_within_angstrom": 0.35}, "Nb–N": {"least_angstrom": 3.69, "mean_angstrom": 4.14, "film_atoms": 13, "film_atoms_near_the_least": 4, "near_means_within_angstrom": 0.35}}, "in_the_top_angstrom_of_a_cell_of_the_bare_face": "3 Ta", "area_angstrom2": 96.5, "film_principal_strains": [0.0055, -0.0383], "angle_as_laid_between_film_shortest_in_plane_bond_and_face_shortest_repeat_degrees": 21.8, "k_mesh": [5, 2, 1], "crystals": ["Ta₂N is indexed in P-31m, with a = 5.279 Å, c = 4.921 Å, as DFT relaxed it. It started from the Materials Project's entry mp-1079438, which PET-MAD relaxed first."], "structure_relaxed_by_PET_MAD": {"cell_angstrom": [[5.279, 0.0, 0.0], [0.0, 18.287, 0.0], [0.0, 0.0, 28.911]], "elements": ["Ta", "Ta", "Ta", "Ta", "Ta", "Ta", "Ta", "Ta", "Ta", "Ta", "Ta", "Ta", "N", "N", "N", "N", "Ta", "Ta", "Ta", "Ta", "Ta", "Ta", "Ta", "Ta", "Ta", "Ta", "Ta", "Ta", "N", "N", "N", "N", "N", "N", "N", "N", "Ta", "Ta", "Ta", "Ta", "Ta", "Ta", "Ta", "Ta", "Ta", "Ta", "Ta", "Ta", "N", "N", "N", "N", "Ta", "Ta", "Ta", "Ta", "Ta", "Ta", "Ta", "Ta", "Ta", "Ta", "Ta", "Ta", "N", "N", "N", "N", "N", "N", "N", "N", "Nb", "Nb", "Nb", "Nb", "Nb", "Nb", "Nb", "Nb", "Nb", "Nb", "Nb", "Nb", "Nb", "Nb", "Nb", "Nb", "Nb", "Nb", "Nb", "Nb", "Nb", "Nb", "Nb", "Nb", "Nb", "Nb", "Nb", "Nb", "Nb", "Nb", "Nb", "Nb", "Nb", "Nb", "Nb", "Nb", "Nb", "Nb", "Nb", "Nb", "Nb", "Nb", "Nb", "Nb", "Nb", "Nb", "Nb", "Nb", "Nb", "Nb", "Nb", "Nb"], "positions_angstrom": [[1.849, 6.196, 13.799], [4.309, 10.65, 13.813], [1.538, 15.201, 13.823], [4.61, 1.69, 13.818], [4.395, 7.649, 13.856], [1.59, 12.139, 13.81], [4.289, 16.826, 13.802], [1.923, 3.163, 13.887], [1.714, 9.181, 13.82], [4.225, 13.64, 13.889], [1.864, 0.137, 13.838], [4.517, 4.722, 13.785], [-0.033, 9.149, 12.542], [2.557, 13.71, 12.575], [0.058, 18.306, 12.626], [2.698, 4.619, 12.558], [0.842, 7.617, 11.364], [3.47, 12.205, 11.374], [0.916, 16.794, 11.382], [3.523, 3.064, 11.36], [3.511, 6.073, 11.303], [0.836, 10.635, 11.333], [3.517, 15.234, 11.417], [0.895, 1.508, 11.337], [3.502, 9.124, 11.35], [0.86, 13.71, 11.35], [3.596, 0.018, 11.361], [0.918, 4.556, 11.364], [2.616, 7.623, 10.099], [5.25, 12.191, 10.111], [2.66, 16.765, 10.122], [5.285, 3.052, 10.106], [0.015, 6.086, 10.098], [2.63, 10.667, 10.111], [-0.008, 15.26, 10.123], [2.66, 1.525, 10.108], [1.76, 6.095, 8.859], [4.4, 10.667, 8.859], [1.76, 15.238, 8.859], [4.4, 1.523, 8.859], [4.4, 7.62, 8.859], [1.76, 12.192, 8.859], [4.4, 16.764, 8.859], [1.76, 3.049, 8.859], [1.759, 9.143, 8.859], [4.398, 13.715, 8.859], [1.759, 0.0, 8.859], [4.398, 4.572, 8.859], [0.0, 9.143, 7.675], [2.64, 13.715, 7.675], [0.0, 18.286, 7.675], [2.64, 4.571, 7.675], [0.904, 7.578, 6.427], [3.543, 12.15, 6.427], [0.904, 16.722, 6.427], [3.543, 3.007, 6.427], [3.543, 6.136, 6.427], [0.903, 10.707, 6.427], [3.543, 15.279, 6.427], [0.903, 1.564, 6.427], [3.474, 9.143, 6.427], [0.834, 13.715, 6.427], [3.474, -0.0, 6.427], [0.834, 4.572, 6.427], [2.64, 7.62, 5.5], [0.001, 12.191, 5.5], [2.64, 16.763, 5.5], [0.001, 3.048, 5.5], [0.0, 6.095, 5.5], [2.64, 10.667, 5.5], [0.0, 15.239, 5.5], [2.64, 1.524, 5.5], [7.008, 16.802, 16.213], [4.665, 15.388, 16.258], [7.6, 13.999, 16.285], [6.402, 19.608, 16.296], [4.057, 18.204, 16.265], [6.007, 22.384, 16.209], [3.541, 20.979, 16.248], [5.774, 25.222, 16.193], [8.525, 23.795, 16.19], [5.543, 28.082, 16.204], [8.3, 26.655, 16.202], [5.218, 30.87, 16.267], [8.037, 29.501, 16.205], [8.448, 16.093, 18.694], [6.043, 14.691, 18.686], [3.63, 13.282, 18.677], [7.977, 18.887, 18.687], [5.573, 17.488, 18.691], [7.55, 21.711, 18.65], [5.109, 20.301, 18.676], [7.191, 24.525, 18.642], [4.725, 23.12, 18.648], [6.851, 27.338, 18.645], [4.382, 25.928, 18.633], [6.481, 30.154, 18.656], [4.033, 28.746, 18.65], [7.013, 16.789, 21.081], [4.576, 15.382, 21.081], [7.419, 13.975, 21.081], [6.607, 19.602, 21.081], [4.17, 18.196, 21.081], [6.201, 22.416, 21.081], [3.764, 21.009, 21.081], [5.795, 25.229, 21.081], [8.637, 23.822, 21.081], [5.389, 28.042, 21.081], [8.231, 26.636, 21.081], [4.983, 30.856, 21.081], [7.825, 29.449, 21.081], [8.434, 16.086, 23.411], [5.998, 14.679, 23.411], [3.561, 13.272, 23.411], [8.028, 18.899, 23.411], [5.592, 17.492, 23.411], [7.622, 21.712, 23.411], [5.186, 20.306, 23.411], [7.216, 24.526, 23.411], [4.78, 23.119, 23.411], [6.81, 27.339, 23.411], [4.374, 25.932, 23.411], [6.404, 30.152, 23.411], [3.967, 28.746, 23.411]]}, "structure_relaxed_by_DFT": {"cell_angstrom": [[5.279, 0.0, 0.0], [0.0, 18.287, 0.0], [0.0, 0.0, 28.911]], "elements": ["Ta", "Ta", "Ta", "Ta", "Ta", "Ta", "Ta", "Ta", "Ta", "Ta", "Ta", "Ta", "N", "N", "N", "N", "Ta", "Ta", "Ta", "Ta", "Ta", "Ta", "Ta", "Ta", "Ta", "Ta", "Ta", "Ta", "N", "N", "N", "N", "N", "N", "N", "N", "Ta", "Ta", "Ta", "Ta", "Ta", "Ta", "Ta", "Ta", "Ta", "Ta", "Ta", "Ta", "N", "N", "N", "N", "Ta", "Ta", "Ta", "Ta", "Ta", "Ta", "Ta", "Ta", "Ta", "Ta", "Ta", "Ta", "N", "N", "N", "N", "N", "N", "N", "N", "Nb", "Nb", "Nb", "Nb", "Nb", "Nb", "Nb", "Nb", "Nb", "Nb", "Nb", "Nb", "Nb", "Nb", "Nb", "Nb", "Nb", "Nb", "Nb", "Nb", "Nb", "Nb", "Nb", "Nb", "Nb", "Nb", "Nb", "Nb", "Nb", "Nb", "Nb", "Nb", "Nb", "Nb", "Nb", "Nb", "Nb", "Nb", "Nb", "Nb", "Nb", "Nb", "Nb", "Nb", "Nb", "Nb", "Nb", "Nb", "Nb", "Nb", "Nb", "Nb"], "positions_angstrom": [[1.836, 6.199, 13.774], [4.301, 10.648, 13.777], [1.583, 15.227, 13.786], [4.579, 1.671, 13.799], [4.391, 7.615, 13.8], [1.586, 12.12, 13.778], [4.28, 16.804, 13.745], [1.896, 3.14, 13.837], [1.734, 9.17, 13.787], [4.285, 13.662, 13.828], [1.848, 0.092, 13.803], [4.519, 4.707, 13.775], [-0.025, 9.145, 12.53], [2.565, 13.704, 12.564], [0.033, 18.31, 12.587], [2.693, 4.614, 12.552], [0.862, 7.606, 11.362], [3.492, 12.184, 11.383], [0.904, 16.778, 11.383], [3.536, 3.053, 11.367], [3.524, 6.094, 11.327], [0.858, 10.654, 11.349], [3.518, 15.24, 11.406], [0.906, 1.541, 11.359], [3.489, 9.129, 11.356], [0.85, 13.709, 11.359], [3.55, 0.021, 11.359], [0.896, 4.568, 11.371], [2.626, 7.619, 10.106], [5.258, 12.19, 10.12], [2.653, 16.762, 10.126], [5.289, 3.051, 10.112], [0.011, 6.088, 10.106], [2.632, 10.666, 10.116], [-0.009, 15.251, 10.128], [2.65, 1.533, 10.108], [1.76, 6.095, 8.859], [4.4, 10.667, 8.859], [1.76, 15.238, 8.859], [4.4, 1.523, 8.859], [4.4, 7.62, 8.859], [1.76, 12.192, 8.859], [4.4, 16.764, 8.859], [1.76, 3.049, 8.859], [1.759, 9.143, 8.859], [4.398, 13.715, 8.859], [1.759, 0.0, 8.859], [4.398, 4.572, 8.859], [0.0, 9.143, 7.675], [2.64, 13.715, 7.675], [0.0, 18.286, 7.675], [2.64, 4.571, 7.675], [0.904, 7.578, 6.427], [3.543, 12.15, 6.427], [0.904, 16.722, 6.427], [3.543, 3.007, 6.427], [3.543, 6.136, 6.427], [0.903, 10.707, 6.427], [3.543, 15.279, 6.427], [0.903, 1.564, 6.427], [3.474, 9.143, 6.427], [0.834, 13.715, 6.427], [3.474, -0.0, 6.427], [0.834, 4.572, 6.427], [2.64, 7.62, 5.5], [0.001, 12.191, 5.5], [2.64, 16.763, 5.5], [0.001, 3.048, 5.5], [0.0, 6.095, 5.5], [2.64, 10.667, 5.5], [0.0, 15.239, 5.5], [2.64, 1.524, 5.5], [7.021, 16.8, 16.152], [4.63, 15.361, 16.18], [7.563, 13.967, 16.23], [6.457, 19.628, 16.259], [4.127, 18.222, 16.182], [6.013, 22.397, 16.178], [3.556, 20.996, 16.219], [5.772, 25.218, 16.16], [8.527, 23.809, 16.166], [5.538, 28.065, 16.168], [8.304, 26.651, 16.167], [5.195, 30.848, 16.23], [8.023, 29.48, 16.178], [8.459, 16.101, 18.61], [6.054, 14.716, 18.606], [3.642, 13.313, 18.599], [7.967, 18.866, 18.618], [5.57, 17.478, 18.618], [7.543, 21.689, 18.563], [5.099, 20.27, 18.604], [7.189, 24.527, 18.557], [4.72, 23.113, 18.559], [6.854, 27.34, 18.559], [4.384, 25.93, 18.535], [6.489, 30.181, 18.571], [4.032, 28.756, 18.557], [7.012, 16.789, 20.96], [4.575, 15.383, 20.96], [7.418, 13.976, 20.96], [6.606, 19.603, 20.96], [4.169, 18.196, 20.96], [6.2, 22.416, 20.96], [3.763, 21.009, 20.96], [5.793, 25.229, 20.96], [8.636, 23.823, 20.96], [5.387, 28.043, 20.96], [8.23, 26.636, 20.96], [4.981, 30.856, 20.96], [7.824, 29.449, 20.96], [8.433, 16.086, 23.291], [5.996, 14.679, 23.291], [3.56, 13.273, 23.291], [8.027, 18.899, 23.291], [5.59, 17.493, 23.291], [7.621, 21.713, 23.291], [5.184, 20.306, 23.291], [7.215, 24.526, 23.291], [4.778, 23.119, 23.291], [6.809, 27.339, 23.291], [4.372, 25.933, 23.291], [6.403, 30.153, 23.291], [3.966, 28.746, 23.291]]}, "work_of_adhesion_is_capped": "The calculated work to part is larger than the metal's own work of cohesion, so the work of adhesion is the latter. The work to part is the interface's, and a margin of under about 0.1 J/m² doesn't settle which would break first.", "run_times": ["search of a film's placings with PET-MAD (124 atoms): 70 s on 16 vCPUs (AMD EPYC).", "r²SCAN+rVV10 relaxation of a slab, 5 runs (52 to 124 atoms): 69 to 422 s each on 16 vCPUs (AMD EPYC)."]}